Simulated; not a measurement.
{"formula": "NaBr", "space_group": "Fm-3m", "property": "the optical frequencies, with the atoms that move in each", "method": {"name": "lattice dynamics at Γ, starting from the crystal as relaxed in r²SCAN", "program": "our DFT code", "run_in": "r²SCAN", "as_run": ["Our DFT code calculated the vibrations at Γ by perturbation theory in r²SCAN, for the relaxed crystal."], "in_general": "The harmonic frequencies at the zone centre of the primitive cell are calculated in the ground state's own method and magnetic order, for a metal or an insulator. They leave out the longitudinal shift, anharmonicity and the rest of the zone, so they can't show that a crystal is stable. Against 15 or more crystals' measurements, r²SCAN's and HSE06's highest frequency was typically 2 or 3% off, more if soft. Our DFT code gives the force constants, or VASP the forces on displaced atoms, from which our own scripts take them. The scripts impose the crystal's symmetry and the acoustic sum rule, and find the modes."}, "notes": ["Our DFT code calculated the vibrations at Γ by perturbation theory in r²SCAN, for the relaxed crystal."], "structure": {"cell": {"a": 5.95}, "sites": [["Na", "4a", 0, 0, 0], ["Br", "4b", 0.5, 0.5, 0.5]], "relaxed_in": "r²SCAN", "starting_structure": "a measured one from the Crystallography Open Database"}, "values": {"lowest_optical_vibration_at_Γ_in_cm⁻¹": 139, "highest_vibration_at_Γ_without_the_longitudinal_shift_in_cm⁻¹": 139}, "notes_on_the_results": {"notes": ["Optical vibrations at Γ in cm⁻¹: 139 (×3). Its kinetic energy is 78% Na and 22% Br. In a polar crystal these are the transverse frequencies.", "Each element's frequency in cm⁻¹, if one of its atoms moved in every primitive cell, all in step, with the other atoms held, as a root mean square over sites and directions: Na 122 and Br 66. The root mean square of all the frequencies at Γ, with the three acoustic ones as zero, is 98 cm⁻¹."]}, "run_times": {"this_calculation": ["Our DFT code, r²SCAN DFPT Γ-point phonons with their ground state (2 atoms, 6×6×6 k-mesh): 3 s on 4 vCPUs (Intel Xeon)."]}}